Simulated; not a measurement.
{"formula": "Ca2Ga3Al", "space_group": "Fmmm", "property": "relaxed structure and formation energy", "method": {"name": "r²SCAN", "program": "dft", "known_error": "On alloys and other crystals with few anions or none in our tests, it missed measured formation enthalpies by 0.05 eV per atom and volumes by 1.5% on average. Its competing phases and elements may have used any of our builds. Put on one zero, their energies agreed within 0.13 meV per atom in nine of ten, but about one magnetic run in fifty ended in another state."}, "notes": ["The hull is built from a list of measured and predicted phases of these elements, in the same method. Most of those were relaxed by a learned potential and then loosely by DFT, which in a few left the potential's cell as it was.", "The states at the Fermi level are averaged over about 0.1 eV.", "A label such as Ca1 counts that element's sites, in the structure's order.", "The formation energy is relative to fcc Ca, α-Ga and fcc Al."], "caution": "Some of these results are doubtful; see the notes after them.", "values": {"formation_energy_eV_per_atom": -0.505, "energy_above_hull_meV_per_atom": 36, "cohesive_energy_eV_per_atom": 3.22, "band_gap_eV": 0.0, "states_at_fermi_level_per_eV_per_atom": 0.46, "unenhanced_sommerfeld_coefficient_mJ_per_K2_per_mol_of_atoms": 1.09, "density_g_per_cm3": 3.77, "volume_Å3_per_atom": 23.21, "magnetic_order": "none", "dimensions_of_bonding": 3, "is_polar": false, "nearest_neighbours_Å": {"Ga–Ga": 2.46, "Ga–Al": 2.49, "Ca–Ga": 3.27, "Ca–Al": 3.3}, "neighbours": {"Ca1": "4 Al at 3.30 Å and 8 Ga at 3.31 Å", "Ca2": "10 Ga (6 at 3.27 and 4 at 3.33 Å) and 2 Al at 3.32 Å", "Ga1": "2 Ga at 2.47 Å, 1 Al at 2.50 Å and 6 Ca (2 at 3.27 and 4 at 3.31 Å)", "Ga2": "2 Ga at 2.46 and 2.47 Å, 1 Al at 2.49 Å and 6 Ca (2 at 3.27, 2 at 3.31 and 2 at 3.33 Å)", "Al": "3 Ga (2 at 2.49 and 1 at 2.50 Å) and 6 Ca (4 at 3.30 and 2 at 3.32 Å)"}, "lowest_mixture_of_other_formulas": [{"formula": "CaGa2", "space_group": "P6_3/mmc", "share_of_atoms": 0.75, "formation_energy_eV_per_atom": -0.601, "structure_is_from": "the Materials Project"}, {"formula": "CaAl2", "space_group": "Fd-3m", "share_of_atoms": 0.25, "formation_energy_eV_per_atom": -0.363, "structure_is_from": "the Materials Project"}], "energy_above_that_mixture_meV_per_atom": 36}, "structure": {"cell": {"a": 8.718, "b": 8.595, "c": 14.867}, "sites": [["Ca", "8f", 0.25, 0.25, 0.25], ["Ca", "8g", 0.2462, 0, 0], ["Ga", "8i", 0, 0, 0.1658], ["Ga", "16m", 0, 0.2511, 0.4172], ["Al", "8i", 0, 0, 0.3338]], "relaxed_in": "r²SCAN", "before_relaxation": {"source": "a calculated one from the Alexandria database", "space_group": "Fmmm", "cell": {"a": 8.19, "b": 8.811, "c": 15.219}, "sites": [["Ca", "8f", 0.25, 0.25, 0.25], ["Ca", "8g", 0.2469, 0, 0], ["Ga", "8i", 0, 0, 0.1663], ["Ga", "16m", 0, 0.2497, 0.4168], ["Al", "8i", 0, 0, 0.3333]]}}, "notes_on_the_results": {"notes": ["DFT reaches this structure both by itself and after a learned potential has taken the relaxation's first steps. No distortion of lower symmetry was looked for, except any that an order of spins or orbitals brings, so the crystal may be unstable against one.", "Another structure of this formula, one from Alexandria in space group Cm, lies 18 meV per atom below the crystal. That structure has a formation energy of −0.524 eV per atom and 21.3 Å³ per atom, and is listed with 6 atoms in its primitive cell. On its own mesh of k-points, that structure's gap is zero in r²SCAN.", "No lower state came from starting with parallel or opposed spins."]}, "run_times": {"relaxation_and_ground_state": ["The learned potential PET-MAD, first guess at the structure, which DFT may not use (12 atoms): 12 s on 4 vCPUs (AMD EPYC).", "r²SCAN single point, 6 runs (12 atoms): from 12 s (128 k-points, light settings) to 24 s (128 k-points, spin-polarised, light settings) on 4 vCPUs, summing to 2.0 min.", "r²SCAN single point, 5 runs: from 9 s to 15 s (both of those: 24 atoms, 64 k-points, spin-polarised, light settings) on 16 vCPUs (AMD EPYC), summing to 60 s.", "r²SCAN relaxation, 2 runs (12 atoms, 6 steps): 10 s (147 k-points) and 15 s (360 k-points) on 16 vCPUs (AMD EPYC).", "r²SCAN relaxation (12 atoms, 63 k-points, 5 steps): 16 s on 4 vCPUs (AMD EPYC).", "r²SCAN single point with band energies (12 atoms, 192 k-points, bands at 160 k-points): 18 s on 16 vCPUs (AMD EPYC).", "Together these used 37 vCPU-minutes."]}}